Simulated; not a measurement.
{"formula": "C22H12S4", "space_group": "C2/c", "property": "Bader charges", "method": {"name": "r²SCAN+rVV10, with Bader's analysis of the density", "program": "our DFT code", "known_error": "In our tests on over 100 crystals, our DFT code's and VASP's mean charges of an element differed by 0.01 e in the median, and by about 0.3 e at most, in perchlorates, where our DFT code's match a calculation with all the electrons."}, "notes": ["Sites are numbered by element in the order of the structure's list, and are given only where an element's atoms differ by 0.05 e or more.", "A Bader charge is not an oxidation state: in a salt it's usually smaller, and in an alloy it also counts how the atoms share the space.", "Our own script averages the atoms' charges, and gives any maximum of the density on a bond between two like atoms of a non-metal or metalloid to those atoms."], "caution": "The crystal's structure or ground state is in some doubt; see the notes after the results.", "values": {"mean_charges_e": {"C": -0.08, "H": 0.06, "S": 0.27}, "charges_of_unlike_sites_e": {"C1": -0.01, "C2": -0.19, "C3": 0.01, "C4": -0.19, "C5": -0.2, "C6": 0.03, "C7": -0.22, "C8": -0.02, "C9": -0.01, "C10": -0.04, "C11": -0.04}, "mean_basin_volumes_Å3": {"C": 11.0, "H": 6.9, "S": 23.9}}, "structure": {"cell": {"a": 37.851, "b": 5.803, "c": 7.743, "beta": 93.39}, "sites": [["C", "8f", 0.0062, 0.1011, 0.0337], ["C", "8f", 0.0425, 0.1614, 0.0663], ["C", "8f", 0.0556, 0.3626, 0.1428], ["C", "8f", 0.0928, 0.3609, 0.1615], ["C", "8f", 0.1082, 0.162, 0.1001], ["C", "8f", 0.1459, 0.1644, 0.1122], ["C", "8f", 0.1582, 0.373, 0.1907], ["C", "8f", 0.1707, 0.0055, 0.057], ["C", "8f", 0.1942, 0.4194, 0.2183], ["C", "8f", 0.2065, 0.0539, 0.0821], ["C", "8f", 0.2182, 0.2584, 0.1631], ["H", "8f", 0.0126, 0.2322, 0.4306], ["H", "8f", 0.0388, 0.5006, 0.1845], ["H", "8f", 0.1619, 0.153, 0.4942], ["H", "8f", 0.203, 0.4216, 0.7808], ["H", "8f", 0.2256, 0.068, 0.5373], ["H", "8f", 0.2463, 0.2936, 0.1812], ["S", "8f", 0.0766, 0.0258, 0.5164], ["S", "8f", 0.124, 0.4445, 0.744]], "relaxed_in": "r²SCAN+rVV10", "starting_structure": "a measured one from the Crystallography Open Database"}, "ground_state": {"method": "r²SCAN+rVV10", "program": "our DFT code", "energy_above_hull_meV_per_atom": 182, "magnetic_order": "none"}, "notes_on_the_results": {"notes": ["The remaining notes are on the crystal's structure and ground state.", "In our tests on crystals of molecules, so narrow a gap in r²SCAN+rVV10 was typically 25 to 40% narrower than HSE06's, which may itself be too narrow."]}, "run_times": {"this_property": ["Our DFT code, r²SCAN+rVV10 single point with Bader charges (76 atoms, 49 k-points): 68 s on 16 vCPUs (Intel Xeon)."]}}